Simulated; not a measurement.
{"formula": "Mg2Au4Zn3", "space_group": "C2/m", "property": "relaxed structure and formation energy", "method": {"name": "r²SCAN", "program": "our DFT code", "known_error": "On alloys and other crystals with few anions or none in our tests, it missed measured formation enthalpies by 0.05 eV per atom and volumes by 1.5% on average. Its competing phases and elements may have used any of our builds. Put on one zero, their energies agreed within 0.13 meV per atom in nine of ten, but about one magnetic run in fifty ended in another state."}, "notes": ["A learned potential took the relaxation's first steps, and DFT finished it. No distortion of lower symmetry was looked for, except any that an order of spins or orbitals brings, so the crystal may be unstable against one.", "The values with spin–orbit coupling rest on a further run, with no atom moved. All the others leave it out. In our tests on six compounds, our DFT code and VASP differed by 0.01 eV per atom on average in the coupling's effect on the formation energy.", "The hull is built from a list of measured and predicted phases of these elements, in the same method. Most of those were relaxed by a learned potential and then loosely by DFT, which in a few left the potential's cell as it was.", "In our tests the cohesive energies of 22 transition metals missed by 0.4 eV per atom on average, and a compound carries its elements' errors in proportion.", "The states at the Fermi level are averaged over about 0.1 eV.", "A label such as Au1 counts that element's sites, in the structure's order.", "The formation energy is relative to hcp Mg, fcc Au and hcp Zn.", "Our list of phases has no other structure of this formula, so none was compared."], "values": {"formation_energy_eV_per_atom": -0.357, "energy_above_hull_meV_per_atom": 38, "cohesive_energy_eV_per_atom": 2.75, "band_gap_eV": 0.0, "states_at_fermi_level_per_eV_per_atom": 0.25, "unenhanced_sommerfeld_coefficient_mJ_per_K2_per_mol_of_atoms": 0.59, "density_g_per_cm3": 11.67, "volume_Å3_per_atom": 16.32, "magnetic_order": "none", "formation_energy_with_spin_orbit_eV_per_atom": -0.367, "band_gap_with_spin_orbit_eV": 0.0, "states_at_fermi_level_with_spin_orbit_per_eV_per_atom": 0.25, "dimensions_of_bonding": 3, "is_polar": false, "nearest_neighbours_Å": {"Zn–Zn": 2.56, "Au–Zn": 2.63, "Mg–Au": 2.77}, "neighbours": {"Mg": "7 Au at 2.77 to 2.92 Å and 5 Zn (2 at 2.91, 1 at 2.96 and 2 at 2.99 Å) [cuboctahedron]", "Au1": "6 Zn at 2.63 to 2.87 Å, 3 Mg (2 at 2.77 and 1 at 2.92 Å) and 3 Au (1 at 2.91 and 2 at 3.01 Å) [cuboctahedron]", "Au2": "4 Zn (2 at 2.74, 1 at 2.77 and 1 at 2.92 Å), 4 Mg (1 at 2.77, 2 at 2.78 and 1 at 2.82 Å) and 4 Au (2 at 3.01 and 2 at 3.05 Å) [cuboctahedron]", "Zn1": "8 Au (4 at 2.74, 2 at 2.83 and 2 at 2.92 Å) and 4 Mg at 2.99 Å [cuboctahedron]", "Zn2": "3 Zn (1 at 2.56 and 2 at 3.01 Å), 6 Au at 2.63 to 2.87 Å and 3 Mg (2 at 2.91 and 1 at 2.96 Å) [cuboctahedron]"}, "lowest_mixture_of_other_formulas": [{"formula": "MgAu2Zn", "space_group": "P6_3/mmc", "share_of_atoms": 0.667, "formation_energy_eV_per_atom": -0.431, "structure_is_from": "OQMD"}, {"formula": "AuZn3", "space_group": "Pm-3n", "share_of_atoms": 0.222, "formation_energy_eV_per_atom": -0.18, "structure_is_from": "the Materials Project"}, {"formula": "MgAu", "space_group": "Pm-3m", "share_of_atoms": 0.111, "formation_energy_eV_per_atom": -0.61, "structure_is_from": "the Materials Project"}], "energy_above_that_mixture_meV_per_atom": 38}, "structure": {"cell": {"a": 8.609, "b": 4.154, "c": 8.473, "beta": 104.13}, "sites": [["Mg", "4i", 0.3139, 0, 0.7794], ["Au", "4i", 0.0345, 0, 0.3404], ["Au", "4i", 0.3492, 0, 0.1129], ["Zn", "2a", 0, 0, 0], ["Zn", "4i", 0.3482, 0, 0.44]], "relaxed_in": "r²SCAN", "before_relaxation": {"source": "a calculated one from the Alexandria database", "space_group": "C2/m", "cell": {"a": 8.779, "b": 4.177, "c": 8.59, "beta": 104.6}, "sites": [["Mg", "4i", 0.3147, 0, 0.78], ["Au", "4i", 0.034, 0, 0.3398], ["Au", "4i", 0.3481, 0, 0.1136], ["Zn", "2a", 0, 0, 0], ["Zn", "4i", 0.3473, 0, 0.4411]]}}, "notes_on_the_results": {"notes": ["No lower state came from starting with parallel spins."]}, "run_times": {"relaxation_and_ground_state": ["The learned potential PET-MAD, first guess at the structure, which DFT may not use (9 atoms): 12 s on 4 vCPUs (AMD EPYC).", "Our DFT code, r²SCAN single point, 2 runs (9 atoms): 10 s (72 k-points, spin-polarised) and 12 s (240 k-points, light settings) on 4 vCPUs (AMD EPYC).", "Our DFT code, r²SCAN single point, 3 runs (9 atoms): from 7 s (240 k-points, spin-polarised, light settings) to 11 s (576 k-points) on 16 vCPUs (AMD EPYC), summing to 26 s.", "Our DFT code, r²SCAN relaxation, 2 runs (9 atoms): 20 s (288 k-points, 11 steps) and 29 s (576 k-points, 9 steps) on 16 vCPUs (AMD EPYC).", "Our DFT code, r²SCAN single point with band energies (9 atoms, 300 k-points, bands at 414 k-points): 18 s on 16 vCPUs (AMD EPYC).", "Our DFT code, r²SCAN single point with density of states (9 atoms, 144 k-points, 1,152-point k-mesh for the density of states): 10 s on 16 vCPUs (AMD EPYC).", "Our DFT code, r²SCAN+SOC single point with density of states (9 atoms, 144 k-points, 1,152-point k-mesh for the density of states): 45 s on 16 vCPUs (AMD EPYC).", "Together these used 42 vCPU-minutes."]}}